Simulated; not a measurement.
{"material": "amorphous Sb₂₆Ge₁₈Se₅₆", "nominal_atomic_percent": {"Ge": 18.0, "Sb": 26.0, "Se": 56.0}, "how_its_cells_were_made": "A learned potential (a NEP) cooled 6 melts of about 100 atoms (starting temperature 1200 K) at 0.7 K/ps, under 0.3 GPa, and another, PET-MAD, annealed them. VASP, in r²SCAN+rVV10 without spin, then relaxed each glass's atoms and volume at 0 K. The melts were cooled under a load, which was chosen to bring six trial glasses near their measured densities. So fast a quench leaves more disorder than a real glass has, and the composition may really crystallise or unmix.", "cell": "Number 6 of 6. One cell's values scatter about the glass's.", "atoms_in_the_cell": {"Ge": 18, "Sb": 26, "Se": 56}, "structure": {"method": "A learned potential's quench, last relaxed in r²SCAN+rVV10 by our DFT code.", "cubic_cell_side_angstrom": 14.445, "positions_angstrom": {"Ge": [[11.08, 2.4, 3.24], [1.78, 7.7, 11.47], [6.46, 11.07, 10.84], [6.84, 1.0, 13.88], [14.21, 10.94, 3.71], [7.26, 9.19, 3.96], [14.15, 6.84, 10.15], [3.48, 6.51, 3.0], [7.62, 7.08, 6.83], [2.09, 0.59, 5.93], [11.57, 1.15, 14.25], [7.44, 4.67, 9.35], [1.76, 8.47, 5.63], [8.25, 3.3, 12.02], [13.68, 2.47, 5.7], [4.73, 14.19, 11.12], [1.77, 4.07, 10.68], [12.78, 3.83, 11.93]], "Sb": [[14.33, 0.07, 2.59], [11.52, 6.4, 7.27], [7.74, 12.27, 2.27], [4.11, 11.76, 14.1], [13.96, 13.37, 10.86], [11.92, 10.95, 9.16], [8.77, 12.03, 6.3], [4.93, 12.52, 5.55], [2.64, 5.56, 7.09], [1.9, 10.06, 0.68], [3.59, 14.4, 0.7], [12.27, 6.11, 2.92], [11.36, 13.21, 5.91], [8.66, 5.56, 4.74], [12.12, 12.63, 3.12], [3.08, 10.05, 10.44], [2.83, 5.27, 14.36], [4.79, 3.09, 4.35], [7.8, 1.92, 6.3], [9.11, 9.01, 12.66], [11.55, 9.59, 1.68], [0.58, 0.95, 8.99], [9.78, 1.35, 10.77], [12.25, 11.17, 13.82], [5.43, 14.06, 8.19], [2.62, 12.58, 11.84]], "Se": [[5.15, 9.29, 11.83], [11.68, 9.2, 12.2], [6.32, 2.93, 10.48], [4.8, 6.59, 1.06], [14.26, 0.0, 5.63], [6.77, 13.07, 12.05], [1.71, 5.14, 2.3], [11.52, 10.64, 6.59], [13.21, 8.14, 8.36], [7.25, 3.43, 3.65], [0.57, 3.32, 12.59], [2.79, 2.16, 9.81], [9.53, 7.72, 8.23], [11.45, 3.51, 13.87], [9.22, 10.84, 0.04], [3.58, 14.32, 4.25], [10.24, 0.75, 1.76], [7.48, 3.37, 14.24], [2.98, 8.12, 7.62], [0.08, 11.29, 9.4], [10.41, 14.24, 12.72], [3.11, 8.76, 3.69], [12.35, 6.11, 11.56], [13.46, 2.65, 3.06], [0.69, 6.33, 5.49], [1.54, 11.99, 2.42], [5.39, 11.41, 8.73], [0.3, 10.55, 13.13], [9.21, 10.62, 3.97], [3.33, 5.84, 10.96], [8.76, 5.48, 11.15], [5.98, 0.34, 1.73], [11.8, 13.59, 9.22], [1.15, 7.16, 13.74], [0.29, 4.81, 8.96], [10.24, 4.46, 2.42], [0.63, 10.52, 5.92], [10.72, 1.73, 5.41], [8.99, 3.83, 7.73], [8.64, 10.31, 10.44], [2.41, 13.8, 7.93], [13.77, 0.32, 14.44], [1.81, 2.92, 5.61], [11.05, 7.51, 4.89], [6.02, 6.35, 8.48], [7.14, 13.56, 4.68], [4.37, 1.37, 13.05], [12.11, 2.43, 10.15], [13.98, 8.85, 2.59], [5.86, 10.5, 2.5], [7.73, 7.16, 2.88], [4.6, 5.68, 4.99], [5.25, 2.5, 6.9], [11.44, 7.18, 0.72], [8.09, 14.33, 8.1], [6.42, 9.08, 6.14]]}}, "density": {"method": "The volume that VASP's r²SCAN+rVV10 gave after the learned potential's quench.", "known_error": "It was about 4% under the measured density in 32 chalcogenide glasses and films.", "g_per_cm3": 4.9}, "thermal_conductivity": {"method": "Calculated by the harmonic theory of Allen and Feldman, in r²SCAN+rVV10 without spin, by our plane-wave PAW DFT code. That relaxed the cell's atoms again at its volume, to 0.003 eV/Å, and found its force constants by perturbation theory, at 300 eV and Γ. They were interpolated to 4×4×4 wavevectors, with the long-ranged forces of the Born charges. A mode's diffusivity sums its couplings to the others by the heat flux, and we gave that sum's delta function a Gaussian's standard deviation of 0.36 meV, which is four spacings of the lower half of the modes. The modes have Bose–Einstein statistics, and the structure is frozen at every temperature. Anharmonicity, the long free paths of sound waves, any electrons' heat and a film's interfaces are left out.", "known_error": "It usually reads low, and it failed its check on changes. For about 35 chalcogenide glasses and films at room temperature, it gave a median of about 0.75 of the measured value, and 0.6 to 1.15 for eight in ten. Most bulk selenides read about 0.7, as did Ge₂Sb₂Te₅, the best-measured film, while one laboratory's films and two Te-rich glasses mostly read high. It followed the changes among bulk Ge–Ga–Se glasses, but among like tellurides it did worse than assuming none. Other temperatures are unchecked, and many such glasses soften or crystallise below 600 K.", "at_300_k_w_per_m_k": 0.154, "along_x_y_and_z_at_300_k_w_per_m_k": [0.155, 0.15, 0.158], "by_temperature_w_per_m_k": {"100 K": 0.14, "150 K": 0.148, "200 K": 0.151, "250 K": 0.153, "300 K": 0.154, "400 K": 0.155, "500 K": 0.156, "600 K": 0.156}}, "dielectric_response": {"method": "Perturbation theory in r²SCAN+rVV10 by our DFT code, on one shifted k-point, with the ions' part from the harmonic modes at Γ. One soft mode can dominate that part in a cell.", "known_error": "These weren't checked against measurements, and defect levels in a quenched cell's gap can inflate them. In 99 chalcogenide cells the electronic constant was a median 6% above that of a method in VASP, and the static one 9%. In this cell, the program warned that the k-points may be too few for this response.", "electronic_dielectric_constant": 10.2, "static_dielectric_constant": 22.8, "mean_born_charges_e": {"Ge": 2.33, "Sb": 2.43, "Se": -1.88}}, "run_times": ["r²SCAN+rVV10 relaxation, perturbation theory with a field and Allen–Feldman sums in our DFT code (100 atoms): 1,083 s on 16 vCPUs (AMD EPYC)."]}